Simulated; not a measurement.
{"formula": "YNiRuB2", "space_group": "I-4m2", "property": "Mössbauer parameters", "of": {"nucleus": "99Ru"}, "method": {"name": "r²SCAN", "program": "dft", "known_error": "In our tests its isomer shifts missed 11 measured ones by 0.06 mm/s on average, of a range of 1.9."}, "notes": ["The parameters are for atoms at rest. Velocities are for the γ ray of 89.4 keV. The coupling is eQVzz, for the excited level's tabulated quadrupole moment Q of +231 mb (Stone, IAEA, INDC(NDS)-0833, 2021).", "The isomer shift is against Ru metal, from the density at the nucleus by a straight line that is fitted to the measured shifts of 11 sites. Four of those are complex ions, which we calculated in salts of our own choice. We haven't compared this nucleus's calculated couplings with measured ones."], "structure": {"cell": {"a": 3.67, "c": 9.578}, "sites": [["Y", "2a", 0, 0, 0], ["Ni", "2c", 0, 0.5, 0.25], ["Ru", "2d", 0, 0.5, 0.75], ["B", "4e", 0, 0, 0.3527]], "relaxed_in": "r²SCAN", "starting_structure": "a calculated one from the Alexandria database"}, "values": {"sites": {"Ru": {"isomer_shift_mm_per_s": 0.04, "quadrupole_coupling_mm_per_s": 0.52, "Vzz_1e21_V_per_m2": 6.72, "asymmetry": 0, "Vzz_axis": "along c"}}}, "ground_state": {"method": "r²SCAN", "program": "dft", "energy_above_hull_meV_per_atom": 21, "magnetic_order": "none"}, "notes_on_the_results": {"notes": ["By Löwdin's projections, Ru's d orbitals hold 7.28 electrons, and dxy + dx²−y² − (dxz + dyz)/2 − dz² is −0.19, with z along the axis of Vzz. These counts move charge from anions to cations, so they compare only between sites with like neighbours, and to about 0.03 electron. A positive imbalance makes Vzz more positive, but uneven p orbitals, which aren't counted, often outweigh it."]}, "run_times": {"this_property": ["r²SCAN single point with electric field gradients, 2 runs (5 atoms): 21 s (3,087 k-points) and 36 s (6,561 k-points) on 4 vCPUs (AMD EPYC).", "r²SCAN single point (5 atoms, 1,600 k-points): 17 s on 4 vCPUs (AMD EPYC).", "Together these used 4.9 vCPU-minutes."]}}